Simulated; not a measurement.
{"formula": "Ca2Mg2GeSi", "space_group": "P4mm", "property": "point defect", "of": {"defect": "Dy on Ca's site", "site": ["Ca", "1a", 0, 0, 0]}, "method": {"name": "HSE06 supercell at one k-point, with the atoms held where r²SCAN left them after a search in PBEsol, and corrected for its size, with the 4f electrons of Dy held in the core, as many as Dy³⁺ has", "program": "VASP 6.6.1, with our DFT code for the band gap and the permittivities, and pydefect 0.10.1 for the correction", "known_error": "This sort of defect wasn't checked systematically, but donors' levels deeper than 0.1 eV were 0.3 eV from measured ones on average, and anion vacancies' 0.5 eV; any level at which the 4f shell of Dy gains or loses an electron is missing, and so is any charge that needs one."}, "notes": ["Only the nearest neighbours are listed, so longer bonds may be left out."], "caution": "Some of these results are doubtful; see the notes after them.", "structure": {"cell": {"a": 4.391, "c": 7.295}, "sites": [["Ca", "1a", 0, 0, 0], ["Ca", "1b", 0.5, 0.5, 0.3086], ["Mg", "2c", 0.5, 0, 0.6554], ["Ge", "1a", 0, 0, 0.4214], ["Si", "1b", 0.5, 0.5, 0.8853]], "relaxed_in": "r²SCAN", "starting_structure": "a calculated one from the Open Quantum Materials Database"}, "values": {"host_band_gap_eV": 0.5, "stable_charges": [1, 0], "transition_levels": [{"charges": "+1/0", "above_valence_band_eV": null, "below_conduction_band_eV": null}]}, "ground_state": {"method": "r²SCAN", "program": "our DFT code", "energy_above_hull_meV_per_atom": 24, "magnetic_order": "none"}, "notes_on_the_results": {"notes": ["Charges from +1 to −1 were calculated, in a supercell of 48 atoms whose images lie 11.4 Å apart. There, at one mean-value k-point, away from Γ, VASP relaxed eleven defect structures with PBEsol, and then, with r²SCAN, the best at each charge that the defect held. A relaxation stops, often at its first step in the second functional, once it is predicted to gain under 4 meV more in the first or 8 meV in the second, and that gain is counted. One that runs out of steps may have up to 50 meV left. The size correction (after Kumagai and Oba) uses a static permittivity of 23 to 27 by axis, from our DFT code's perturbation theory with r²SCAN. That functional gives this crystal a direct gap of only 0.32 eV, so the permittivity is a rough one, from a coarse k-mesh that avoids the points of high symmetry. Of two sites it is on the one that is lowest at a charge of +1, by 0.02 eV in PBEsol. Its other charges were started only there, and on another site its levels may differ.", "VASP then ran HSE06 on two of the defect's structures and on the perfect cell, with the atoms held. Those are the states that were stable in r²SCAN or might become so, and the hybrid hasn't tested any other charge. The valence-band top is the perfect cell's highest level, moved by r²SCAN's step from its k-point to the true top, and the gap of 0.5 eV is HSE06's by our DFT code.", "A carrier is widely spread in the hybrid. In so small a cell its exchange with itself and the size correction then make its level too deep, so that isn't settled.", "As the Fermi level rises through the gap, the defect's charge goes from +1 to 0. (+1/0) isn't settled, and came out 0.36 eV above the valence-band top and 0.14 eV below the conduction-band bottom. No negative state was found to be stable in the gap.", "Counting from the valence-band top, the study from r²SCAN's energies, in the same gap, has (+1/0) shallow, about 0.011 eV from the conduction-band bottom by a hydrogen-like model.", "At a charge of +1, it has 1 Ge at 2.99 Å, 4 Si at 3.13 Å and 4 Mg at 3.33 Å, where Ca had 1 Ge at 3.07 Å, 4 Si at 3.22 Å and 4 Mg at 3.34 Å. At a charge of 0, with one unpaired electron, it has 1 Ge at 3.02 Å, 4 Si at 3.13 Å and 4 Mg at 3.33 Å, where Ca had 1 Ge at 3.07 Å, 4 Si at 3.22 Å and 4 Mg at 3.34 Å.", "At a charge of 0 a carrier has a wide orbital, which in so small a cell gains up to 0.12 eV too much by exchange with itself, so it may be bound that much less.", "The 4f electrons of Dy are held in the core, so any band edge, level or trapping that they would bring is left out. At a charge of −1 the extra electrons spread widely from each of the search's usual starting structures that settled in PBEsol, whose conduction band lies too low. So four distorted starting structures were relaxed again at a k-point where that band lies 0.40 eV higher. None gave a settled structure with those electrons localised in the gap. A DX centre isn't ruled out.", "The remaining notes are on the crystal's structure and ground state.", "In r²SCAN, a gap as narrow as this crystal's is often half the real one, or less."]}, "run_times": {"this_property": ["Our DFT code, r²SCAN single point (6 atoms, 64 k-points): 7 s on 4 vCPUs (Intel Xeon).", "Our DFT code, HSE06 single point with band energies, 6 runs (6 atoms, 108 k-points): from 31 s (bands at 4 k-points) to 97 s (bands at 6 k-points) on 16 vCPUs, summing to 6.1 min.", "Our DFT code, r²SCAN single point with band energies (6 atoms, 128 k-points, bands at 4 k-points): 9 s on 4 vCPUs (Intel Xeon).", "Our DFT code, r²SCAN DFPT permittivity and Born charges with their ground state (6 atoms, 75 k-points): 3.2 min on 4 vCPUs (Intel Xeon).", "Our DFT code, r²SCAN DFPT Γ-point phonons with their ground state (6 atoms, 75 k-points): 10 min on 4 vCPUs (Intel Xeon).", "pydefect, finite-size charge corrections, 11 runs: 1 to 3 s each on 4 vCPUs (AMD EPYC), summing to 22 s.", "Its runs, timed or not, include those on the perfect crystal, and the semilocal search for the defect's structures."]}}